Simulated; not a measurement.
{"formula": "ZnSnF4", "space_group": "P1", "property": "band gap under pressure", "method": {"name": "r²SCAN, from cells of slightly less and more volume with the shape and atoms relaxed, at 0 K", "program": "dft", "known_error": "In our tests of r²SCAN on nine mostly stiff crystals without moments, the gap's dE/d ln V was on average 1.0 eV from the measured one and its dE/dP 7 meV per GPa, though a soft crystal's error per GPa can be many times that."}, "notes": ["The slopes leave out spin–orbit coupling, which can change them.", "The remaining notes are on the crystal's structure and ground state.", "The gap of a halide in r²SCAN is typically 25 to 35% too narrow, by our tests."], "caution": "The crystal's structure or ground state is in some doubt; see the notes after the results.", "values": {"gap_slope_with_pressure_meV_per_GPa": -195, "gap_slope_with_log_volume_eV": 4.84, "least_direct_gap_slope_with_log_volume_eV": 5.27, "hydrostatic_bulk_modulus_GPa": 24.7}, "structure": {"cell": {"a": 4.977, "b": 5.552, "c": 7.033, "alpha": 108.06, "beta": 107.65, "gamma": 90.79}, "sites": [["Zn", "1a", 0, 0, 0], ["Zn", "1a", 0.4938, 0.5338, 0.9866], ["Sn", "1a", 0.2299, 0.5837, 0.3873], ["Sn", "1a", 0.7767, 0.1784, 0.5705], ["F", "1a", 0.0343, 0.9417, 0.7019], ["F", "1a", 0.1507, 0.4289, 0.7158], ["F", "1a", 0.261, 0.7843, 0.129], ["F", "1a", 0.3115, 0.3084, 0.1062], ["F", "1a", 0.6678, 0.7489, 0.8743], ["F", "1a", 0.7358, 0.2587, 0.8878], ["F", "1a", 0.8146, 0.6658, 0.273], ["F", "1a", 0.9926, 0.2081, 0.2996]], "relaxed_in": "r²SCAN", "starting_structure": "a calculated one from the Alexandria database"}, "ground_state": {"method": "r²SCAN", "program": "dft", "energy_above_hull_meV_per_atom": 35, "band_gap_eV": 3.8, "band_gap_with_spin_orbit_eV": 3.78, "magnetic_order": "none"}, "notes_on_the_results": {"notes": ["With 2% less and more volume (steps of 0.02 in ln V), and the shape and atoms relaxed, the pressure changes by +0.54 and −0.45 GPa, which is a bulk modulus of 24.7 GPa. Each 1% of volume changes a by 0.35%, b by 0.22% and c by 0.50%, and the angles too.", "The r²SCAN gap changes by −98 meV when squeezed and by +95 meV when stretched, so dE/d ln V is 4.84 eV and dE/dP is −195.5 meV per GPa.", "The least direct gap changes by −106 meV when squeezed and by +105 meV when stretched, so its dE/d ln V is 5.27 eV and its dE/dP is −213.1 meV per GPa.", "The remaining notes are on the crystal's structure and ground state.", "Another structure of this formula, one from Alexandria in space group P-1, lies 16 meV per atom below the crystal."]}, "run_times": {"this_property": ["r²SCAN relaxation in a fixed cell, 11 runs (12 atoms, 240 k-points): from 15 s (1 step) to 43 s (5 steps) on 16 vCPUs, summing to 5.2 min.", "r²SCAN single point with band energies, 3 runs (12 atoms, 48 k-points): from 8 s (bands at 109 k-points) to 10 s (bands at 96 k-points) on 16 vCPUs (AMD EPYC), summing to 27 s.", "Together these used 90 vCPU-minutes."]}}